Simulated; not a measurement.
{"formula": "HgS", "space_group": "P3_221", "property": "surface energy and band edges", "of": {"face": "(1 0 -1 2)", "termination": "S, with Hg at 0.34 Å beneath it as cut"}, "method": {"name": "r²SCAN+rVV10 on a slab, with HSE06 for the band edges that are marked so", "program": "dft", "known_error": "In our tests on ten faces, ionisation energies were on average 0.4 eV off in HSE06 and 0.8 in r²SCAN, and up to 1.1 and 1.7 too low (MgO), and seven faces' affinities 0.3 and 0.4 eV off on average, and up to 0.9 and 1.2; the surface energy is untested."}, "notes": ["Layers, chains or molecules can stay where the learned potential left them, with forces under the limit, so the outer atoms' moves are unsure.", "The cut breaks 4.0 Hg–S (2.39 Å) bonds per nm², besides 4.0 Hg–S (3.11 Å) contacts, for the two new faces together.", "The slab is bare and stoichiometric. A learned potential (PET-OMat) chose its cut and starting positions, from which r²SCAN+rVV10 relaxed it, with its middle held. A reconstruction may have been missed.", "The values leave out spin–orbit coupling.", "The remaining notes are on the crystal's structure and ground state.", "The gap in r²SCAN+rVV10 is typically 20 to 30% too narrow, by our tests."], "caution": "Some of these results are doubtful; see the notes after them.", "values": {"surface_energy_J_per_m2": 0.4, "ionisation_energy_eV": 6.11, "electron_affinity_eV": 4.47, "ionisation_energy_hse06_eV": 6.45, "electron_affinity_hse06_eV": 4.24, "gap_at_face_eV": 1.64, "tensile_surface_stress_averaged_over_directions_N_per_m": 0.1, "outer_atoms_move_out_from_slab_middle_A": {"S": 0.66}}, "measured": ["Measured on HgS (phase not stated): ionisation energy 5.9 eV (photoelectric threshold)."], "structure": {"cell": {"a": 4.161, "c": 9.533}, "sites": [["Hg", "3a", 0.277, 0, "2/3"], ["S", "3b", 0.5075, 0, "1/6"]], "relaxed_in": "r²SCAN+rVV10", "starting_structure": "a measured one from the Crystallography Open Database", "slab": {"atoms": 42, "thickness_A": 20.1, "surface_cell": {"a": 4.16, "b": 11.95, "gamma": 90.0}}}, "ground_state": {"method": "r²SCAN+rVV10", "program": "dft", "energy_above_hull_meV_per_atom": 0, "magnetic_order": "none"}, "notes_on_the_results": {"notes": ["Relaxing forms new Hg–S bonds of 2.34 Å in place of severed ones.", "It moves Hg atoms by up to 1.3 Å, so the values are of a face that has rearranged, and may no longer end as it was cut."]}, "run_times": {"this_property": ["The learned potential PET-OMat, first guess at the structure, which DFT may not use (6 atoms): 10 s on 4 vCPUs (AMD EPYC).", "The learned potential PET-OMat, screening and relaxations of candidate slabs, 3 runs (at most 128 atoms): from 74 s (1 face) to 3.8 min (13 faces) on 16 vCPUs, summing to 6.3 min.", "r²SCAN+rVV10 relaxation in a fixed cell, 6 runs (cell with vacuum): from 99 s (24 atoms, 8 k-points, 6 steps) to 6.8 min (48 atoms, 6 k-points, 4 steps) on 16 vCPUs (AMD EPYC), summing to 22 min.", "r²SCAN+rVV10 single point, 7 runs (cell with vacuum): from 24 s (24 atoms, 15 k-points) to 2.6 min (42 atoms, 10 k-points) on 16 vCPUs, summing to 9.0 min.", "r²SCAN+rVV10 single point, 6 runs: from 8 s (6 atoms, 108 k-points) to 2.3 min (30 atoms, 6 k-points, cell with vacuum) on 4 vCPUs (AMD EPYC), summing to 5.3 min.", "r²SCAN+rVV10 single point with band energies, 3 runs (cell with vacuum): from 2.5 min (42 atoms, 10 k-points, bands at 21 k-points) to 4.7 min (48 atoms, 9 k-points, bands at 17 k-points) on 16 vCPUs (AMD EPYC), summing to 11 min.", "r²SCAN+rVV10 single point with band energies, 2 runs (6 atoms, bands at 1 k-point): 5 s (72 k-points) and 5 s (75 k-points) on 4 vCPUs (AMD EPYC).", "HSE06 single point with band energies (6 atoms, 72 k-points, bands at 2 k-points): 36 s on 16 vCPUs (Intel Xeon).", "HSE06 single point, 3 runs (cell with vacuum): from 7.0 min (24 atoms, 6 k-points) to 15 min (30 atoms, 6 k-points) on 16 vCPUs (AMD EPYC), summing to 33 min.", "Together these used 22 vCPU-hours.", "These runs were for 3 cuts of its faces together."]}}